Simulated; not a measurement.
{"formula": "FeHf2F11", "space_group": "Ibam", "property": "band gap", "method": {"name": "HSE06, without phonons or spin–orbit coupling, but for the values that name the coupling", "program": "dft", "known_error": "In our tests on 44 magnetic insulators of 3d metals, HSE06 missed the measured gap, mostly an edge of absorption, by 0.7 eV on average, and was usually too wide."}, "notes": ["Whether the gap is direct is judged in the zone of the magnetic cell, which is twice as large as the crystal's primitive cell and folds its bands.", "Excitations within a partly filled d shell can absorb light far below this gap.", "That is with the moments along c, and is only an estimate, since a magnet's band edges may be other states in the two methods.", "The remaining notes are on the crystal's structure and ground state.", "r²SCAN+U can choose the wrong magnetic order, or give one to a crystal that really has none."], "structure": {"cell": {"a": 7.748, "b": 9.57, "c": 10.095}, "sites": [["Fe", "4a", 0, 0, 0.25], ["Hf", "8j", 0.1265, 0.3112, 0], ["F", "4d", 0.5, 0, 0], ["F", "8j", 0.1375, 0.715, 0], ["F", "16k", 0.0805, 0.1395, 0.131], ["F", "16k", 0.2372, 0.4013, 0.152]], "relaxed_in": "r²SCAN+U (U = 2.5 eV on Fe)", "starting_structure": "a calculated one from the Alexandria database"}, "values": {"band_gap_eV": 5.07, "gap_type": "direct", "least_direct_gap_eV": 5.07, "band_gap_with_spin_orbit_eV": 5.06, "sizes_of_the_largest_moments_within_atomic_spheres_μB": {"Fe": 4.12}}, "ground_state": {"method": "r²SCAN+U", "program": "dft", "energy_above_hull_meV_per_atom": 102, "band_gap_eV": 3.55, "band_gap_with_spin_orbit_eV": 3.55, "magnetic_order": "antiferromagnetic"}, "notes_on_the_results": {"notes": ["The gap with spin–orbit coupling is HSE06's, less the 0.01 eV that the coupling takes from the gap in r²SCAN+U on this structure."]}, "run_times": {"this_property": ["HSE06 single point with band energies (56 atoms, 8 k-points, bands at 6 k-points, spin-polarised): 2.6 min on 32 vCPUs (Intel Xeon)."]}}